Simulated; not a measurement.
{"formula": "Sr2MgPuO6", "space_group": "P2_1/c", "property": "relaxed structure and formation energy", "method": {"name": "r²SCAN", "program": "dft", "known_error": "On compounds of Pa to Cm in our tests, with or without rVV10, it missed over 50 measured formation enthalpies by 0.07 to 0.08 eV per atom and 147 volumes by 2.2% on average."}, "notes": ["A learned potential took the relaxation's first steps, and DFT finished it. No distortion of lower symmetry was looked for, except any that an order of spins or orbitals brings, so the crystal may be unstable against one.", "The values with spin–orbit coupling rest on a further run, with no atom moved. All the others leave it out. With Pa to Cm we haven't tested the coupling's effect on the formation energy against measurement, and it can differ much between functionals and between programs.", "The hull is built from a list of measured and predicted phases of these elements, in the same method. Most of those were relaxed by a learned potential and then loosely by DFT, which in a few left the potential's cell as it was.", "In our tests the cohesive energies of Th to Cm missed by up to 1 eV per atom.", "The density takes Pu's mass number as 244.", "A label such as O1 counts that element's sites, in the structure's order.", "Our list of phases has no other structure of this formula, so none was compared.", "Plutonium has no stable isotope, so this crystal is radioactive.", "Where empty 5f levels set the gap, that in r²SCAN can be far narrower than a hybrid functional's, and we haven't tested it against measurement.", "With spin–orbit coupling a gap in r²SCAN is usually too narrow, so it needn't be nearer the real one than the gap without."], "caution": "Some of these results are doubtful; see the notes after them.", "structure": {"cell": {"a": 5.765, "b": 5.778, "c": 9.909, "beta": 125.28}, "sites": [["Sr", "4e", 0.2411, 0.0291, 0.7486], ["Mg", "2a", 0, 0, 0], ["Pu", "2d", 0.5, 0, 0.5], ["O", "4e", 0.1839, 0.2156, 0.4652], ["O", "4e", 0.2476, 0.7188, 0.4629], ["O", "4e", 0.3238, 0.014, 0.2557]], "relaxed_in": "r²SCAN", "before_relaxation": {"source": "a calculated one from the Alexandria database", "space_group": "P2_1/c", "cell": {"a": 5.81, "b": 5.84, "c": 10.053, "beta": 125.23}, "sites": [["Sr", "4e", 0.2426, 0.0315, 0.7489], ["Mg", "2a", 0, 0, 0], ["Pu", "2d", 0.5, 0, 0.5], ["O", "4e", 0.1823, 0.212, 0.4637], ["O", "4e", 0.2495, 0.7186, 0.4611], ["O", "4e", 0.3248, 0.0175, 0.253]]}}, "values": {"formation_energy_eV_per_atom": -3.041, "energy_above_hull_meV_per_atom": 11, "cohesive_energy_eV_per_atom": 5.6, "band_gap_eV": 1.6, "density_g_per_cm3": 6.65, "volume_Å3_per_atom": 13.47, "magnetic_order": "none", "list_of_orders": [{"order": "parallel spins (2.0 μB on Pu)", "energy_meV_per_magnetic_atom": 0}, {"order": "spins opposed in half of the Pu–Pu pairs at 5.75 Å and 3/4 at 5.77 Å (2.0 μB on Pu)", "energy_meV_per_magnetic_atom": 0.2}, {"order": "spins opposed in all of the Pu–Pu pairs at 5.75 Å and 1/4 at 5.77 Å (2.0 μB on Pu)", "energy_meV_per_magnetic_atom": 0.3}, {"order": "spins opposed in half of the Pu–Pu pairs at 5.75 Å and half at 5.77 Å (2.0 μB on Pu)", "energy_meV_per_magnetic_atom": 0.4}], "formation_energy_with_spin_orbit_eV_per_atom": -3.115, "band_gap_with_spin_orbit_eV": 1.21, "dimensions_of_bonding": 3, "is_polar": false, "nearest_neighbours_Å": {"Pu–O": 2.01, "Mg–O": 2.09, "Sr–O": 2.54}, "neighbours": {"Sr": "10 O at 2.54 to 3.24 Å [2 more O at 3.37 to 3.38 Å]", "Mg": "6 O (4 at 2.09 and 2 at 2.11 Å) [MgO₆ octahedron]", "Pu": "6 O (2 at 2.01 and 4 at 2.07 Å) [PuO₆ octahedron]", "O1": "1 Pu at 2.07 Å, 1 Mg at 2.09 Å and 3 Sr (1 at 2.55, 1 at 2.78 and 1 at 2.84 Å)", "O2": "1 Pu at 2.07 Å, 1 Mg at 2.09 Å and 3 Sr (1 at 2.54, 1 at 2.76 and 1 at 2.89 Å)", "O3": "1 Pu at 2.01 Å, 1 Mg at 2.11 Å and 4 Sr (2 at 2.55 to 2.68 and 2 at 3.17 to 3.24 Å)"}, "shortest_distances_of_other_pairs_Å": {"Sr–Mg": 3.38, "Sr–Pu": 3.4}, "lowest_mixture_of_other_formulas": [{"formula": "Sr2PuO5", "space_group": "P2_1/c", "share_of_atoms": 0.8, "formation_energy_eV_per_atom": -3.071, "structure_is_by_analogy": true}, {"formula": "MgO", "space_group": "Fm-3m", "share_of_atoms": 0.2, "formation_energy_eV_per_atom": -2.973, "structure_is_from": "the Materials Project"}], "energy_above_that_mixture_meV_per_atom": 11}, "notes_on_the_results": {"notes": ["Through its 10 O, Sr shares faces with 2 Sr, 2 Mg and 2 Pu, edges with 4 Sr, 2 Mg and 2 Pu, and corners with 8 Sr. Through its 6 O, Mg shares faces with 4 Sr, edges with 4 Sr, and corners with 6 Pu. Through its 6 O, Pu shares faces with 4 Sr, edges with 4 Sr, and corners with 6 Mg.", "The formation energy is relative to fcc Sr (ferromagnetic in r²SCAN, unlike the real metal; the moments lower that metal by about 8 meV per Sr atom), hcp Mg, distorted δ-Pu (not its usual form, antiferromagnetic in r²SCAN, unlike the real metal) and O₂ molecules.", "No moments are counted, by the atomic spheres and the net moment, but the run that gives its energy is spin-polarised, which the real crystal may not be. Its spin density's absolute value adds up to 0.14 μB per atom. Other results here may be for a state without spin.", "This is the lowest state found from nine collinear starts. The list's distances and energies, per Pu, are from rougher runs with fewer k-points, on the structure relaxed from parallel spins. With the two compared states relaxed and with the full k-points, this state lies 36 meV per Pu below parallel spins. The list leaves out further states, from +0.4 up.", "Whether the band gap is direct is left open, since the calculated cell, of 40 atoms, is nearly 2 copies of a smaller one, whose bands it folds together.", "Its band edges weren't searched for again with spin–orbit coupling, so its gap with that may be too wide."]}, "run_times": {"relaxation_and_ground_state": ["The learned potential PET-OMat, first guess at the structure, which DFT may not use (20 atoms): 6 s on 4 vCPUs (AMD EPYC).", "r²SCAN single point, 3 runs: from 25 s (20 atoms, 72 k-points, light settings) to 1.9 min (20 atoms, 36 k-points, spin-polarised) on 4 vCPUs (Intel Xeon), summing to 3.4 min.", "r²SCAN single point, 24 runs: from 20 s (20 atoms, 64 k-points, spin-polarised, light settings) to 9.8 min (40 atoms, 96 k-points, spin-polarised) on 16 vCPUs, summing to 59 min.", "r²SCAN relaxation, 3 runs (spin-polarised, 8 steps): from 2.9 min (20 atoms, 72 k-points) to 43 min (40 atoms, 96 k-points) on 16 vCPUs (Intel Xeon), summing to 81 min.", "r²SCAN single point with band energies, 4 runs (40 atoms): from 76 s (16 k-points, bands at 74 k-points) to 7.7 min (96 k-points, bands at 74 k-points, spin-polarised) on 16 vCPUs (Intel Xeon), summing to 19 min.", "r²SCAN+SOC single point with band energies (40 atoms, 12 k-points, bands at 13 k-points): 4.7 min on 16 vCPUs (Intel Xeon).", "Together these used 44 vCPU-hours."]}}